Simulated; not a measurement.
{"material": "amorphous Al₀.₈Lu₀.₂O₁.₅ on 4H-SiC", "family": "amorphous insulators on GaN and silicon carbide", "design": {"channel": "4H-SiC", "host": "Al", "guest": "Lu", "share": 0.2, "nitrogen": 0}, "what": "one periodic stack of amorphous Al₀.₈Lu₀.₂O₁.₅ and 4H-SiC(0001), with two interfaces", "formula": "Al35Lu9C120H24O78Si120", "method": "Quenched from the melt with the learned potential PET-MAD, and partly relaxed in r²SCAN with the channel's inner planes held. The barriers use this stack's line-up, HSE06 edges for the channel, and dielectric-dependent PBE0 edges for the vibrating glass. The channel is two mirrored halves, whose backs are capped with hydrogen and face each other across a gap.", "check_against_measurements": {"summary": "Barriers for holes were compared with 18 photoemission values from three groups, mostly of simple oxides on GaN. A change of insulator within one group's values was 0.63 eV off, against 1.03 eV for predicting no change, but among the metal oxides alone it was hardly better than predicting no change. Barriers for electrons failed the same check (1.6 eV off, no better than no change), and oxynitrides, the interface's own dipole and the other properties are unchecked.", "properties": {"barrier for holes": {"bar": "missed, with an error in a change of 0.63 eV, where 0.5 was allowed and predicting no change gives 1.03", "least_change_taken_as_resolved": "0.65 eV"}}, "failed": {"barrier for electrons": "an error in a change of 1.63 eV, against a bar of 0.50 and 1.60 for predicting no change"}}, "known_limit": "Against 12 measured cases on GaN and SiC, ten of this method's conduction edges were within about 0.8 eV, as often high as low. MgO's was about 3 eV too low, and that of an oxide of Al and Ti 1.5 eV too high. So a change in the barrier for electrons between insulators was no better than predicting none.", "caveats": ["By our own rule, a cell is partly crystallised if its cations' strongest Bragg peak is over half a perfect crystal's. Glassy ones have 0.15 to 0.4 of it, and some lie between.", "The hybrid's gaps of these glasses can miss those of real films by about 2 eV either way. Silica's is 9.9 eV against a measured 8.9 (Afanas'ev and Stesmans, 2000), and MgO's barriers on GaN are 2.3 eV for holes and 0.1 for electrons, against a measured 1.2 and 2.8 (Supardan and colleagues, 2019)."], "against_photoemission": "This very pair wasn't compared. In the check's Al₂O₃ on 4H-SiC, the insulator's conduction edge over the channel's valence edge is 0.82 eV below one group's measured value, and the barrier for holes is 0.71 eV above one group's measured value. This design may miss by another amount.", "quench_ps": 13.8, "partly_crystallised": false, "strongest_bragg_peak_of_the_cations": 0.166, "barriers_ev": {"electrons": 1.139, "holes": 2.617}, "r2scan_gap_at_one_k_point_ev": 2.751, "largest_force_left_ev_angstrom": 0.039, "structure_from_learned_potential": {"lattice_angstrom": [[9.228, 5.328, 0.0], [-9.228, 5.328, 0.0], [0.0, 0.0, 45.12]], "sites_fractional": [["Si", 0.0019, 0.5074, 0.6059], ["Si", 0.1721, 0.8362, 0.6074], ["Si", 0.9977, 0.0032, 0.6095], ["Si", 0.1683, 0.3362, 0.6057], ["Si", 0.3288, 0.6649, 0.6097], ["Si", 0.3329, 0.1659, 0.6084], ["Si", 0.5019, 0.5019, 0.6053], ["Si", 0.6656, 0.8333, 0.6095], ["Si", 0.5046, 0.007, 0.6082], ["Si", 0.6722, 0.3404, 0.6066], ["Si", 0.834, 0.6683, 0.6073], ["Si", 0.8358, 0.174, 0.6074], ["C", 0.1692, 0.6701, 0.5929], ["C", 0.3374, 0.0047, 0.5937], ["C", 0.1669, 0.1668, 0.5943], ["C", 0.3346, 0.5024, 0.5934], ["C", 0.4985, 0.8346, 0.5958], ["C", 0.5001, 0.3321, 0.5937], ["C", 0.6675, 0.6699, 0.5932], ["C", 0.8324, 0.0032, 0.595], ["C", 0.6701, 0.1718, 0.5937], ["C", 0.8347, 0.5039, 0.5919], ["C", 0.0022, 0.838, 0.5952], ["C", 0.0024, 0.3373, 0.593], ["Si", 0.1674, 0.6675, 0.5515], ["Si", 0.3342, 0.0011, 0.5517], ["Si", 0.1665, 0.166, 0.5518], ["Si", 0.3335, 0.5009, 0.5514], ["Si", 0.4993, 0.8332, 0.5527], ["Si", 0.4998, 0.3324, 0.5515], ["Si", 0.6669, 0.6676, 0.5516], ["Si", 0.833, 0.0003, 0.5523], ["Si", 0.6673, 0.1675, 0.5516], ["Si", 0.8334, 0.5008, 0.551], ["Si", 0.0003, 0.8344, 0.5523], ["Si", 0.0002, 0.3337, 0.5512], ["C", 0.1667, 0.5, 0.5377], ["C", 0.3333, 0.8333, 0.5377], ["C", 0.1667, 1.0, 0.5377], ["C", 0.3333, 0.3333, 0.5377], ["C", 0.5, 0.6667, 0.5377], ["C", 0.5, 0.1667, 0.5377], ["C", 0.6667, 0.5, 0.5377], ["C", 0.8333, 0.8333, 0.5377], ["C", 0.6667, 1.0, 0.5377], ["C", 0.8333, 0.3333, 0.5377], ["C", 0.0, 0.6667, 0.5377], ["C", 0.0, 0.1667, 0.5377], ["Si", 0.1667, 0.5, 0.4958], ["Si", 0.3333, 0.8333, 0.4958], ["Si", 0.1667, 1.0, 0.4958], ["Si", 0.3333, 0.3333, 0.4958], ["Si", 0.5, 0.6667, 0.4958], ["Si", 0.5, 0.1667, 0.4958], ["Si", 0.6667, 0.5, 0.4958], ["Si", 0.8333, 0.8333, 0.4958], ["Si", 0.6667, 1.0, 0.4958], ["Si", 0.8333, 0.3333, 0.4958], ["Si", 0.0, 0.6667, 0.4958], ["Si", 0.0, 0.1667, 0.4958], ["C", 0.1667, 0.6667, 0.4818], ["C", 0.3333, 0.0, 0.4818], ["C", 0.1667, 0.1667, 0.4818], ["C", 0.3333, 0.5, 0.4818], ["C", 0.5, 0.8333, 0.4818], ["C", 0.5, 0.3333, 0.4818], ["C", 0.6667, 0.6667, 0.4818], ["C", 0.8333, 0.0, 0.4818], ["C", 0.6667, 0.1667, 0.4818], ["C", 0.8333, 0.5, 0.4818], ["C", 0.0, 0.8333, 0.4818], ["C", 0.0, 0.3333, 0.4818], ["Si", 0.1667, 0.6667, 0.4399], ["Si", 0.3333, 0.0, 0.4399], ["Si", 0.1667, 0.1667, 0.4399], ["Si", 0.3333, 0.5, 0.4399], ["Si", 0.5, 0.8333, 0.4399], ["Si", 0.5, 0.3333, 0.4399], ["Si", 0.6667, 0.6667, 0.4399], ["Si", 0.8333, 0.0, 0.4399], ["Si", 0.6667, 0.1667, 0.4399], ["Si", 0.8333, 0.5, 0.4399], ["Si", 0.0, 0.8333, 0.4399], ["Si", 0.0, 0.3333, 0.4399], ["C", 1.0, 0.5, 0.4261], ["C", 0.1667, 0.8333, 0.4261], ["C", 0.0, 0.0, 0.4261], ["C", 0.1667, 0.3333, 0.4261], ["C", 0.3333, 0.6667, 0.4261], ["C", 0.3333, 0.1667, 0.4261], ["C", 0.5, 0.5, 0.4261], ["C", 0.6667, 0.8333, 0.4261], ["C", 0.5, 1.0, 0.4261], ["C", 0.6667, 0.3333, 0.4261], ["C", 0.8333, 0.6667, 0.4261], ["C", 0.8333, 0.1667, 0.4261], ["Si", 1.0, 0.5, 0.3841], ["Si", 0.1667, 0.8333, 0.3841], ["Si", 0.0, 0.0, 0.3841], ["Si", 0.1667, 0.3333, 0.3841], ["Si", 0.3333, 0.6667, 0.3841], ["Si", 0.3333, 0.1667, 0.3841], ["Si", 0.5, 0.5, 0.3841], ["Si", 0.6667, 0.8333, 0.3841], ["Si", 0.5, 1.0, 0.3841], ["Si", 0.6667, 0.3333, 0.3841], ["Si", 0.8333, 0.6667, 0.3841], ["Si", 0.8333, 0.1667, 0.3841], ["C", 0.1667, 0.6667, 0.3702], ["C", 0.3333, 0.0, 0.3702], ["C", 0.1667, 0.1667, 0.3702], ["C", 0.3333, 0.5, 0.3702], ["C", 0.5, 0.8333, 0.3702], ["C", 0.5, 0.3333, 0.3702], ["C", 0.6667, 0.6667, 0.3702], ["C", 0.8333, 0.0, 0.3702], ["C", 0.6667, 0.1667, 0.3702], ["C", 0.8333, 0.5, 0.3702], ["C", 0.0, 0.8333, 0.3702], ["C", 0.0, 0.3333, 0.3702], ["H", 0.1667, 0.6667, 0.3465], ["H", 0.3333, 0.0, 0.3465], ["H", 0.1667, 0.1667, 0.3465], ["H", 0.3333, 0.5, 0.3465], ["H", 0.5, 0.8333, 0.3465], ["H", 0.5, 0.3333, 0.3465], ["H", 0.6667, 0.6667, 0.3465], ["H", 0.8333, 0.0, 0.3465], ["H", 0.6667, 0.1667, 0.3465], ["H", 0.8333, 0.5, 0.3465], ["H", 0.0, 0.8333, 0.3465], ["H", 0.0, 0.3333, 0.3465], ["Si", 0.0005, 0.5093, 0.0008], ["Si", 0.1703, 0.8412, 0.0022], ["Si", 0.0033, 0.008, 0.9994], ["Si", 0.1683, 0.339, 0.0], ["Si", 0.3277, 0.6692, 0.0001], ["Si", 0.3364, 0.1732, 0.0009], ["Si", 0.5015, 0.5092, 1.0], ["Si", 0.6692, 0.847, 0.9967], ["Si", 0.4987, 0.0067, 0.9995], ["Si", 0.6674, 0.3394, 0.0014], ["Si", 0.8331, 0.6768, 0.0004], ["Si", 0.8312, 0.1759, 0.9994], ["C", 0.1652, 0.671, 0.015], ["C", 0.3351, 0.0069, 0.0152], ["C", 0.1677, 0.1729, 0.0133], ["C", 0.332, 0.5042, 0.0141], ["C", 0.4984, 0.8374, 0.012], ["C", 0.5025, 0.3418, 0.0141], ["C", 0.6666, 0.6772, 0.0131], ["C", 0.8362, 0.0095, 0.0124], ["C", 0.6665, 0.1719, 0.0147], ["C", 0.8336, 0.5071, 0.0138], ["C", 0.0016, 0.8419, 0.0142], ["C", 0.0012, 0.3405, 0.0129], ["Si", 0.1664, 0.667, 0.0564], ["Si", 0.334, 0.0012, 0.0563], ["Si", 0.1665, 0.1674, 0.0558], ["Si", 0.3331, 0.5005, 0.0559], ["Si", 0.5, 0.8338, 0.0549], ["Si", 0.5007, 0.3348, 0.056], ["Si", 0.6664, 0.669, 0.0553], ["Si", 0.8335, 0.0012, 0.0551], ["Si", 0.6664, 0.1671, 0.0561], ["Si", 0.8333, 0.5011, 0.056], ["Si", 0.0001, 0.8353, 0.056], ["Si", 0.0003, 0.3345, 0.0556], ["C", 0.1667, 0.5, 0.0696], ["C", 0.3333, 0.8333, 0.0696], ["C", 0.1667, 1.0, 0.0696], ["C", 0.3333, 0.3333, 0.0696], ["C", 0.5, 0.6667, 0.0696], ["C", 0.5, 0.1667, 0.0696], ["C", 0.6667, 0.5, 0.0696], ["C", 0.8333, 0.8333, 0.0696], ["C", 0.6667, 1.0, 0.0696], ["C", 0.8333, 0.3333, 0.0696], ["C", 0.0, 0.6667, 0.0696], ["C", 0.0, 0.1667, 0.0696], ["Si", 0.1667, 0.5, 0.1116], ["Si", 0.3333, 0.8333, 0.1116], ["Si", 0.1667, 1.0, 0.1116], ["Si", 0.3333, 0.3333, 0.1116], ["Si", 0.5, 0.6667, 0.1116], ["Si", 0.5, 0.1667, 0.1116], ["Si", 0.6667, 0.5, 0.1116], ["Si", 0.8333, 0.8333, 0.1116], ["Si", 0.6667, 1.0, 0.1116], ["Si", 0.8333, 0.3333, 0.1116], ["Si", 0.0, 0.6667, 0.1116], ["Si", 0.0, 0.1667, 0.1116], ["C", 0.1667, 0.6667, 0.1256], ["C", 0.3333, 0.0, 0.1256], ["C", 0.1667, 0.1667, 0.1256], ["C", 0.3333, 0.5, 0.1256], ["C", 0.5, 0.8333, 0.1256], ["C", 0.5, 0.3333, 0.1256], ["C", 0.6667, 0.6667, 0.1256], ["C", 0.8333, 0.0, 0.1256], ["C", 0.6667, 0.1667, 0.1256], ["C", 0.8333, 0.5, 0.1256], ["C", 0.0, 0.8333, 0.1256], ["C", 0.0, 0.3333, 0.1256], ["Si", 0.1667, 0.6667, 0.1674], ["Si", 0.3333, 0.0, 0.1674], ["Si", 0.1667, 0.1667, 0.1674], ["Si", 0.3333, 0.5, 0.1674], ["Si", 0.5, 0.8333, 0.1674], ["Si", 0.5, 0.3333, 0.1674], ["Si", 0.6667, 0.6667, 0.1674], ["Si", 0.8333, 0.0, 0.1674], ["Si", 0.6667, 0.1667, 0.1674], ["Si", 0.8333, 0.5, 0.1674], ["Si", 0.0, 0.8333, 0.1674], ["Si", 0.0, 0.3333, 0.1674], ["C", 1.0, 0.5, 0.1812], ["C", 0.1667, 0.8333, 0.1812], ["C", 0.0, 0.0, 0.1812], ["C", 0.1667, 0.3333, 0.1812], ["C", 0.3333, 0.6667, 0.1812], ["C", 0.3333, 0.1667, 0.1812], ["C", 0.5, 0.5, 0.1812], ["C", 0.6667, 0.8333, 0.1812], ["C", 0.5, 1.0, 0.1812], ["C", 0.6667, 0.3333, 0.1812], ["C", 0.8333, 0.6667, 0.1812], ["C", 0.8333, 0.1667, 0.1812], ["Si", 1.0, 0.5, 0.2232], ["Si", 0.1667, 0.8333, 0.2232], ["Si", 0.0, 0.0, 0.2232], ["Si", 0.1667, 0.3333, 0.2232], ["Si", 0.3333, 0.6667, 0.2232], ["Si", 0.3333, 0.1667, 0.2232], ["Si", 0.5, 0.5, 0.2232], ["Si", 0.6667, 0.8333, 0.2232], ["Si", 0.5, 1.0, 0.2232], ["Si", 0.6667, 0.3333, 0.2232], ["Si", 0.8333, 0.6667, 0.2232], ["Si", 0.8333, 0.1667, 0.2232], ["C", 0.1667, 0.6667, 0.2372], ["C", 0.3333, 0.0, 0.2372], ["C", 0.1667, 0.1667, 0.2372], ["C", 0.3333, 0.5, 0.2372], ["C", 0.5, 0.8333, 0.2372], ["C", 0.5, 0.3333, 0.2372], ["C", 0.6667, 0.6667, 0.2372], ["C", 0.8333, 0.0, 0.2372], ["C", 0.6667, 0.1667, 0.2372], ["C", 0.8333, 0.5, 0.2372], ["C", 0.0, 0.8333, 0.2372], ["C", 0.0, 0.3333, 0.2372], ["H", 0.1667, 0.6667, 0.2609], ["H", 0.3333, 0.0, 0.2609], ["H", 0.1667, 0.1667, 0.2609], ["H", 0.3333, 0.5, 0.2609], ["H", 0.5, 0.8333, 0.2609], ["H", 0.5, 0.3333, 0.2609], ["H", 0.6667, 0.6667, 0.2609], ["H", 0.8333, 0.0, 0.2609], ["H", 0.6667, 0.1667, 0.2609], ["H", 0.8333, 0.5, 0.2609], ["H", 0.0, 0.8333, 0.2609], ["H", 0.0, 0.3333, 0.2609], ["O", 0.1967, 0.8462, 0.6426], ["Al", 0.2865, 0.9737, 0.6694], ["O", 0.6624, 0.5273, 0.8977], ["O", 0.83, 0.1742, 0.8577], ["O", 0.9786, 0.9832, 0.7744], ["O", 0.5232, 0.214, 0.9124], ["O", 0.6817, 0.9286, 0.7558], ["O", 0.3145, 0.4426, 0.688], ["O", 0.3072, 0.6396, 0.6452], ["O", 0.2159, 0.2, 0.9114], ["O", 0.2234, 0.6263, 0.7061], ["O", 0.0203, 0.7556, 0.921], ["O", 0.2557, 0.113, 0.7691], ["Al", 0.126, 0.6878, 0.9431], ["Lu", 0.2815, 0.6053, 0.8758], ["Al", 0.2112, 0.1369, 0.8761], ["O", 0.5907, 0.6236, 0.807], ["O", 0.5162, 0.0341, 0.6442], ["Al", 0.4702, 0.6691, 0.8217], ["O", 0.3715, 0.7691, 0.7503], ["O", 0.1778, 0.3401, 0.9617], ["Al", 0.3392, 0.5135, 0.9475], ["O", 0.2978, 0.4531, 0.7515], ["O", 0.6918, 0.3616, 0.6435], ["Al", 0.8539, 0.3851, 0.6638], ["Al", 0.7706, 0.9934, 0.9283], ["Al", 0.5994, 0.0575, 0.6791], ["Lu", 0.9103, 0.3649, 0.7281], ["O", 0.8195, 0.6544, 0.6427], ["O", 0.6705, 0.3315, 0.9639], ["O", 0.5121, 0.3647, 0.6871], ["Al", 0.5314, 0.3428, 0.8896], ["Al", 0.0211, 0.6921, 0.8291], ["O", 0.6676, 0.3568, 0.86], ["Al", 0.6267, 0.34, 0.7107], ["O", 0.9241, 0.1868, 0.7419], ["O", 0.4157, 0.9551, 0.6942], ["Al", 0.1126, 0.9319, 0.777], ["O", 0.1489, 0.8802, 0.8132], ["Al", 0.0259, 0.9951, 0.6845], ["O", 0.3485, 0.1785, 0.9653], ["Al", 0.5177, 0.9106, 0.7709], ["O", 0.8298, 0.1989, 0.9631], ["Al", 0.1139, 0.7727, 0.8873], ["O", 0.0131, 0.0144, 0.9611], ["O", 0.466, 0.0514, 0.8411], ["Lu", 0.7586, 0.8339, 0.7883], ["Al", 0.3581, 0.3397, 0.6643], ["O", 0.9908, 0.0233, 0.6462], ["Al", 0.8083, 0.0137, 0.727], ["O", 0.2081, 0.7504, 0.8532], ["Al", 0.5171, 0.2368, 0.8382], ["Lu", 0.8686, 0.6927, 0.7217], ["O", 0.6401, 0.9368, 0.9], ["Al", 0.4447, 0.1836, 0.7691], ["O", 0.6799, 0.6419, 0.6902], ["O", 0.9971, 0.5099, 0.6415], ["O", 0.1999, 0.9616, 0.8747], ["O", 0.1449, 0.9393, 0.6934], ["Al", 0.4917, 0.172, 0.9483], ["O", 0.0818, 0.1308, 0.8536], ["O", 0.9382, 0.172, 0.9167], ["O", 0.071, 0.167, 0.6948], ["Al", 0.0062, 0.2199, 0.665], ["Al", 0.6712, 0.5171, 0.6627], ["O", 0.6902, 0.2253, 0.6983], ["Al", 0.3872, 0.793, 0.7104], ["O", 0.8375, 0.6912, 0.9651], ["O", 0.4874, 0.516, 0.9642], ["O", 0.1692, 0.3308, 0.643], ["O", 0.8476, 0.2014, 0.6447], ["O", 0.8641, 0.8944, 0.7073], ["Al", 0.102, 0.44, 0.8248], ["O", 0.8309, 0.8688, 0.916], ["O", 0.0056, 0.3754, 0.6847], ["Al", 0.8335, 0.354, 0.9461], ["O", 0.8252, 0.4849, 0.7532], ["Al", 0.9436, 0.1279, 0.8348], ["O", 0.5141, 0.7272, 0.8598], ["O", 0.0357, 0.2699, 0.8071], ["O", 0.5023, 0.4834, 0.6417], ["O", 0.5019, 0.0279, 0.964], ["Lu", 0.6671, 0.5015, 0.7841], ["Al", 0.9324, 0.8305, 0.9402], ["Lu", 0.1152, 0.2237, 0.7661], ["O", 0.034, 0.5505, 0.8112], ["O", 0.0521, 0.7698, 0.7557], ["O", 0.5156, 0.8397, 0.8063], ["O", 0.9919, 0.5129, 0.9625], ["Al", 0.9836, 0.5976, 0.7752], ["O", 0.0721, 0.5086, 0.7577], ["Al", 0.6771, 0.8086, 0.6832], ["O", 0.9459, 0.651, 0.8659], ["Lu", 0.6151, 0.7092, 0.9], ["O", 0.3938, 0.2602, 0.8623], ["O", 0.2893, 0.5447, 0.827], ["Lu", 0.4869, 0.5297, 0.7207], ["Al", 0.8022, 0.497, 0.8824], ["O", 0.714, 0.9977, 0.6929], ["O", 0.52, 0.2882, 0.8021], ["O", 0.5038, 0.0621, 0.7664], ["Al", 0.2449, 0.5816, 0.7449], ["O", 0.8597, 0.3908, 0.9071], ["O", 0.2936, 0.6399, 0.9639], ["Al", 0.9305, 0.2852, 0.8868], ["O", 0.7933, 0.9598, 0.8266], ["O", 0.3891, 0.5601, 0.9111], ["Al", 0.0917, 0.1811, 0.9367], ["O", 0.5356, 0.3363, 0.7438], ["Lu", 0.6262, 0.9721, 0.8527], ["Al", 0.208, 0.5176, 0.674], ["O", 0.8058, 0.4855, 0.6943], ["O", 0.513, 0.7373, 0.704], ["O", 0.1979, 0.6874, 0.9085], ["O", 0.6661, 0.8293, 0.6451], ["O", 0.3252, 0.1635, 0.6469], ["O", 0.8793, 0.6567, 0.8025], ["O", 0.0741, 0.4199, 0.8653], ["Al", 0.2792, 0.9317, 0.8422], ["O", 0.1756, 0.8326, 0.9668], ["O", 0.6961, 0.6559, 0.7501], ["O", 0.6847, 0.8811, 0.9612]]}, "structure_after_r2scan": {"lattice_angstrom": [[9.228, 5.328, 0.0], [-9.228, 5.328, 0.0], [0.0, 0.0, 45.12]], "sites_fractional": [["Si", 0.9999, 0.5026, 0.6057], ["Si", 0.1703, 0.8323, 0.6081], ["Si", 0.9994, 0.0003, 0.6095], ["Si", 0.1644, 0.3327, 0.6056], ["Si", 0.3276, 0.659, 0.61], ["Si", 0.3351, 0.1655, 0.6069], ["Si", 0.5033, 0.4974, 0.6062], ["Si", 0.6632, 0.8293, 0.6081], ["Si", 0.5012, 0.0025, 0.6086], ["Si", 0.6721, 0.3366, 0.6062], ["Si", 0.8338, 0.6651, 0.6072], ["Si", 0.8321, 0.1676, 0.6065], ["C", 0.1684, 0.6667, 0.5933], ["C", 0.3355, 0.0006, 0.5936], ["C", 0.1665, 0.165, 0.5941], ["C", 0.3348, 0.498, 0.5939], ["C", 0.4963, 0.8315, 0.5956], ["C", 0.5017, 0.3308, 0.5929], ["C", 0.6667, 0.6664, 0.5932], ["C", 0.8324, 0.9989, 0.5947], ["C", 0.6666, 0.1664, 0.5936], ["C", 0.8341, 0.5012, 0.5916], ["C", 0.0019, 0.835, 0.5952], ["C", 0.9987, 0.3328, 0.5923], ["Si", 0.1673, 0.667, 0.5518], ["Si", 0.334, 0.0, 0.5518], ["Si", 0.1663, 0.1657, 0.5518], ["Si", 0.3338, 0.5001, 0.5518], ["Si", 0.4984, 0.8326, 0.5526], ["Si", 0.5004, 0.3327, 0.5513], ["Si", 0.6665, 0.6666, 0.5516], ["Si", 0.8334, 0.9996, 0.5521], ["Si", 0.6664, 0.1664, 0.5515], ["Si", 0.8334, 0.5003, 0.5509], ["Si", 0.0003, 0.8338, 0.5524], ["Si", 0.9995, 0.3331, 0.5511], ["C", 0.1667, 0.5, 0.5377], ["C", 0.3333, 0.8333, 0.5377], ["C", 0.1667, 1.0, 0.5377], ["C", 0.3333, 0.3333, 0.5377], ["C", 0.5, 0.6667, 0.5377], ["C", 0.5, 0.1667, 0.5377], ["C", 0.6667, 0.5, 0.5377], ["C", 0.8333, 0.8333, 0.5377], ["C", 0.6667, 1.0, 0.5377], ["C", 0.8333, 0.3333, 0.5377], ["C", 0.0, 0.6667, 0.5377], ["C", 0.0, 0.1667, 0.5377], ["Si", 0.1667, 0.5, 0.4958], ["Si", 0.3333, 0.8333, 0.4958], ["Si", 0.1667, 1.0, 0.4958], ["Si", 0.3333, 0.3333, 0.4958], ["Si", 0.5, 0.6667, 0.4958], ["Si", 0.5, 0.1667, 0.4958], ["Si", 0.6667, 0.5, 0.4958], ["Si", 0.8333, 0.8333, 0.4958], ["Si", 0.6667, 1.0, 0.4958], ["Si", 0.8333, 0.3333, 0.4958], ["Si", 0.0, 0.6667, 0.4958], ["Si", 0.0, 0.1667, 0.4958], ["C", 0.1667, 0.6667, 0.4818], ["C", 0.3333, 0.0, 0.4818], ["C", 0.1667, 0.1667, 0.4818], ["C", 0.3333, 0.5, 0.4818], ["C", 0.5, 0.8333, 0.4818], ["C", 0.5, 0.3333, 0.4818], ["C", 0.6667, 0.6667, 0.4818], ["C", 0.8333, 0.0, 0.4818], ["C", 0.6667, 0.1667, 0.4818], ["C", 0.8333, 0.5, 0.4818], ["C", 0.0, 0.8333, 0.4818], ["C", 0.0, 0.3333, 0.4818], ["Si", 0.1667, 0.6667, 0.4399], ["Si", 0.3333, 0.0, 0.4399], ["Si", 0.1667, 0.1667, 0.4399], ["Si", 0.3333, 0.5, 0.4399], ["Si", 0.5, 0.8333, 0.4399], ["Si", 0.5, 0.3333, 0.4399], ["Si", 0.6667, 0.6667, 0.4399], ["Si", 0.8333, 0.0, 0.4399], ["Si", 0.6667, 0.1667, 0.4399], ["Si", 0.8333, 0.5, 0.4399], ["Si", 0.0, 0.8333, 0.4399], ["Si", 0.0, 0.3333, 0.4399], ["C", 1.0, 0.5, 0.4261], ["C", 0.1667, 0.8333, 0.4261], ["C", 0.0, 0.0, 0.4261], ["C", 0.1667, 0.3333, 0.4261], ["C", 0.3333, 0.6667, 0.4261], ["C", 0.3333, 0.1667, 0.4261], ["C", 0.5, 0.5, 0.4261], ["C", 0.6667, 0.8333, 0.4261], ["C", 0.5, 1.0, 0.4261], ["C", 0.6667, 0.3333, 0.4261], ["C", 0.8333, 0.6667, 0.4261], ["C", 0.8333, 0.1667, 0.4261], ["Si", 1.0, 0.5, 0.3841], ["Si", 0.1667, 0.8333, 0.3841], ["Si", 0.0, 0.0, 0.3841], ["Si", 0.1667, 0.3333, 0.3841], ["Si", 0.3333, 0.6667, 0.3841], ["Si", 0.3333, 0.1667, 0.3841], ["Si", 0.5, 0.5, 0.3841], ["Si", 0.6667, 0.8333, 0.3841], ["Si", 0.5, 1.0, 0.3841], ["Si", 0.6667, 0.3333, 0.3841], ["Si", 0.8333, 0.6667, 0.3841], ["Si", 0.8333, 0.1667, 0.3841], ["C", 0.1667, 0.6667, 0.3702], ["C", 0.3333, 0.0, 0.3702], ["C", 0.1667, 0.1667, 0.3702], ["C", 0.3333, 0.5, 0.3702], ["C", 0.5, 0.8333, 0.3702], ["C", 0.5, 0.3333, 0.3702], ["C", 0.6667, 0.6667, 0.3702], ["C", 0.8333, 0.0, 0.3702], ["C", 0.6667, 0.1667, 0.3702], ["C", 0.8333, 0.5, 0.3702], ["C", 0.0, 0.8333, 0.3702], ["C", 0.0, 0.3333, 0.3702], ["H", 0.1667, 0.6667, 0.3465], ["H", 0.3333, 0.0, 0.3465], ["H", 0.1667, 0.1667, 0.3465], ["H", 0.3333, 0.5, 0.3465], ["H", 0.5, 0.8333, 0.3465], ["H", 0.5, 0.3333, 0.3465], ["H", 0.6667, 0.6667, 0.3465], ["H", 0.8333, 0.0, 0.3465], ["H", 0.6667, 0.1667, 0.3465], ["H", 0.8333, 0.5, 0.3465], ["H", 0.0, 0.8333, 0.3465], ["H", 0.0, 0.3333, 0.3465], ["Si", 0.9983, 0.5006, 0.0008], ["Si", 0.1673, 0.8334, 0.0012], ["Si", 0.0008, 0.9977, 0.9995], ["Si", 0.165, 0.3294, 0.9999], ["Si", 0.3266, 0.6626, 0.0], ["Si", 0.3354, 0.1671, 0.0005], ["Si", 0.5015, 0.5041, 0.0], ["Si", 0.6693, 0.8396, 0.9968], ["Si", 0.4978, 0.9995, 0.9998], ["Si", 0.6658, 0.3323, 0.001], ["Si", 0.8317, 0.6674, 0.0007], ["Si", 0.8312, 0.1697, 0.9997], ["C", 0.1642, 0.6652, 0.0146], ["C", 0.3324, 0.9997, 0.0148], ["C", 0.1659, 0.1652, 0.0132], ["C", 0.3302, 0.4975, 0.0137], ["C", 0.4978, 0.8307, 0.012], ["C", 0.5015, 0.3365, 0.0139], ["C", 0.6666, 0.6711, 0.0133], ["C", 0.8356, 0.0033, 0.0125], ["C", 0.6652, 0.1658, 0.0147], ["C", 0.832, 0.4992, 0.014], ["C", 0.0001, 0.8339, 0.0143], ["C", 0.0011, 0.3345, 0.0133], ["Si", 0.1662, 0.6662, 0.0562], ["Si", 0.3332, 0.9999, 0.056], ["Si", 0.1662, 0.1661, 0.0556], ["Si", 0.3325, 0.4994, 0.0557], ["Si", 0.4997, 0.8325, 0.0549], ["Si", 0.5007, 0.334, 0.0558], ["Si", 0.6665, 0.668, 0.0553], ["Si", 0.8335, 0.0003, 0.0551], ["Si", 0.6662, 0.1662, 0.056], ["Si", 0.8328, 0.4996, 0.0559], ["Si", 0.0, 0.8339, 0.0559], ["Si", 0.0005, 0.3336, 0.0557], ["C", 0.1667, 0.5, 0.0696], ["C", 0.3333, 0.8333, 0.0696], ["C", 0.1667, 1.0, 0.0696], ["C", 0.3333, 0.3333, 0.0696], ["C", 0.5, 0.6667, 0.0696], ["C", 0.5, 0.1667, 0.0696], ["C", 0.6667, 0.5, 0.0696], ["C", 0.8333, 0.8333, 0.0696], ["C", 0.6667, 1.0, 0.0696], ["C", 0.8333, 0.3333, 0.0696], ["C", 0.0, 0.6667, 0.0696], ["C", 0.0, 0.1667, 0.0696], ["Si", 0.1667, 0.5, 0.1116], ["Si", 0.3333, 0.8333, 0.1116], ["Si", 0.1667, 1.0, 0.1116], ["Si", 0.3333, 0.3333, 0.1116], ["Si", 0.5, 0.6667, 0.1116], ["Si", 0.5, 0.1667, 0.1116], ["Si", 0.6667, 0.5, 0.1116], ["Si", 0.8333, 0.8333, 0.1116], ["Si", 0.6667, 1.0, 0.1116], ["Si", 0.8333, 0.3333, 0.1116], ["Si", 0.0, 0.6667, 0.1116], ["Si", 0.0, 0.1667, 0.1116], ["C", 0.1667, 0.6667, 0.1256], ["C", 0.3333, 0.0, 0.1256], ["C", 0.1667, 0.1667, 0.1256], ["C", 0.3333, 0.5, 0.1256], ["C", 0.5, 0.8333, 0.1256], ["C", 0.5, 0.3333, 0.1256], ["C", 0.6667, 0.6667, 0.1256], ["C", 0.8333, 0.0, 0.1256], ["C", 0.6667, 0.1667, 0.1256], ["C", 0.8333, 0.5, 0.1256], ["C", 0.0, 0.8333, 0.1256], ["C", 0.0, 0.3333, 0.1256], ["Si", 0.1667, 0.6667, 0.1674], ["Si", 0.3333, 0.0, 0.1674], ["Si", 0.1667, 0.1667, 0.1674], ["Si", 0.3333, 0.5, 0.1674], ["Si", 0.5, 0.8333, 0.1674], ["Si", 0.5, 0.3333, 0.1674], ["Si", 0.6667, 0.6667, 0.1674], ["Si", 0.8333, 0.0, 0.1674], ["Si", 0.6667, 0.1667, 0.1674], ["Si", 0.8333, 0.5, 0.1674], ["Si", 0.0, 0.8333, 0.1674], ["Si", 0.0, 0.3333, 0.1674], ["C", 1.0, 0.5, 0.1812], ["C", 0.1667, 0.8333, 0.1812], ["C", 0.0, 0.0, 0.1812], ["C", 0.1667, 0.3333, 0.1812], ["C", 0.3333, 0.6667, 0.1812], ["C", 0.3333, 0.1667, 0.1812], ["C", 0.5, 0.5, 0.1812], ["C", 0.6667, 0.8333, 0.1812], ["C", 0.5, 1.0, 0.1812], ["C", 0.6667, 0.3333, 0.1812], ["C", 0.8333, 0.6667, 0.1812], ["C", 0.8333, 0.1667, 0.1812], ["Si", 1.0, 0.5, 0.2232], ["Si", 0.1667, 0.8333, 0.2232], ["Si", 0.0, 0.0, 0.2232], ["Si", 0.1667, 0.3333, 0.2232], ["Si", 0.3333, 0.6667, 0.2232], ["Si", 0.3333, 0.1667, 0.2232], ["Si", 0.5, 0.5, 0.2232], ["Si", 0.6667, 0.8333, 0.2232], ["Si", 0.5, 1.0, 0.2232], ["Si", 0.6667, 0.3333, 0.2232], ["Si", 0.8333, 0.6667, 0.2232], ["Si", 0.8333, 0.1667, 0.2232], ["C", 0.1667, 0.6667, 0.2372], ["C", 0.3333, 0.0, 0.2372], ["C", 0.1667, 0.1667, 0.2372], ["C", 0.3333, 0.5, 0.2372], ["C", 0.5, 0.8333, 0.2372], ["C", 0.5, 0.3333, 0.2372], ["C", 0.6667, 0.6667, 0.2372], ["C", 0.8333, 0.0, 0.2372], ["C", 0.6667, 0.1667, 0.2372], ["C", 0.8333, 0.5, 0.2372], ["C", 0.0, 0.8333, 0.2372], ["C", 0.0, 0.3333, 0.2372], ["H", 0.1667, 0.6667, 0.2609], ["H", 0.3333, 0.0, 0.2609], ["H", 0.1667, 0.1667, 0.2609], ["H", 0.3333, 0.5, 0.2609], ["H", 0.5, 0.8333, 0.2609], ["H", 0.5, 0.3333, 0.2609], ["H", 0.6667, 0.6667, 0.2609], ["H", 0.8333, 0.0, 0.2609], ["H", 0.6667, 0.1667, 0.2609], ["H", 0.8333, 0.5, 0.2609], ["H", 0.0, 0.8333, 0.2609], ["H", 0.0, 0.3333, 0.2609], ["O", 0.1927, 0.8434, 0.6435], ["Al", 0.3153, 0.9743, 0.6673], ["O", 0.6497, 0.479, 0.8947], ["O", 0.8174, 0.118, 0.8583], ["O", 0.9691, 0.9166, 0.7765], ["O", 0.5146, 0.177, 0.9121], ["O", 0.6707, 0.8581, 0.7547], ["O", 0.311, 0.4034, 0.6862], ["O", 0.308, 0.6276, 0.6455], ["O", 0.2021, 0.1494, 0.911], ["O", 0.2134, 0.5825, 0.7049], ["O", 0.0165, 0.7168, 0.9199], ["O", 0.2447, 0.0442, 0.7686], ["Al", 0.1333, 0.6664, 0.9434], ["Lu", 0.2703, 0.5521, 0.8755], ["Al", 0.1983, 0.0769, 0.8766], ["O", 0.5806, 0.5598, 0.8071], ["O", 0.5042, 0.0228, 0.6459], ["Al", 0.4602, 0.6059, 0.8219], ["O", 0.3578, 0.7143, 0.7496], ["O", 0.1733, 0.3226, 0.9611], ["Al", 0.3321, 0.4965, 0.9483], ["O", 0.2881, 0.4032, 0.7502], ["O", 0.6933, 0.3522, 0.6429], ["Al", 0.8553, 0.373, 0.6636], ["Al", 0.7672, 0.9487, 0.9265], ["Al", 0.6022, 0.0293, 0.6804], ["Lu", 0.9066, 0.2833, 0.7258], ["O", 0.823, 0.651, 0.6425], ["O", 0.6677, 0.3205, 0.9633], ["O", 0.5351, 0.3572, 0.6902], ["Al", 0.5175, 0.2944, 0.8871], ["Al", 0.0101, 0.6244, 0.8269], ["O", 0.6536, 0.3013, 0.8585], ["Al", 0.6517, 0.3265, 0.7159], ["O", 0.9111, 0.1178, 0.7486], ["O", 0.4174, 0.9203, 0.6944], ["Al", 0.1019, 0.865, 0.7765], ["O", 0.135, 0.8112, 0.8123], ["Al", 0.0455, 0.9976, 0.6863], ["O", 0.3494, 0.1724, 0.965], ["Al", 0.5098, 0.8484, 0.7701], ["O", 0.8352, 0.1956, 0.964], ["Al", 0.1004, 0.716, 0.8862], ["O", 0.012, 0.9938, 0.9615], ["O", 0.4529, 0.9887, 0.8403], ["Lu", 0.7474, 0.7727, 0.7889], ["Al", 0.3904, 0.3248, 0.6655], ["O", 0.9982, 0.0234, 0.6468], ["Al", 0.8101, 0.9579, 0.7281], ["O", 0.1962, 0.6889, 0.8525], ["Al", 0.503, 0.1735, 0.8376], ["Lu", 0.867, 0.6623, 0.721], ["O", 0.6325, 0.8835, 0.899], ["Al", 0.4348, 0.1191, 0.7676], ["O", 0.6858, 0.636, 0.69], ["O", 0.9937, 0.4999, 0.6411], ["O", 0.1917, 0.9043, 0.8737], ["O", 0.2062, 0.0031, 0.6917], ["Al", 0.4893, 0.1578, 0.9486], ["O", 0.0646, 0.062, 0.8545], ["O", 0.9282, 0.1306, 0.9173], ["O", 0.0237, 0.1423, 0.6969], ["Al", 0.9919, 0.1946, 0.6627], ["Al", 0.6878, 0.508, 0.664], ["O", 0.6954, 0.2011, 0.6984], ["Al", 0.3705, 0.7518, 0.7099], ["O", 0.8361, 0.6722, 0.9654], ["O", 0.488, 0.5137, 0.9643], ["O", 0.1487, 0.3262, 0.6422], ["O", 0.8335, 0.1807, 0.6439], ["O", 0.9059, 0.8753, 0.7115], ["Al", 0.093, 0.3794, 0.825], ["O", 0.8285, 0.826, 0.9165], ["O", 0.9976, 0.3536, 0.6828], ["Al", 0.8317, 0.3395, 0.9462], ["O", 0.801, 0.4054, 0.748], ["Al", 0.9309, 0.0682, 0.8362], ["O", 0.5049, 0.6687, 0.8597], ["O", 0.0286, 0.2081, 0.8087], ["O", 0.5146, 0.4763, 0.6425], ["O", 0.498, 0.0144, 0.9644], ["Lu", 0.6475, 0.4331, 0.7832], ["Al", 0.9439, 0.8042, 0.9405], ["Lu", 0.1088, 0.1596, 0.7686], ["O", 0.0268, 0.4858, 0.8089], ["O", 0.0387, 0.7044, 0.7544], ["O", 0.5068, 0.7748, 0.8054], ["O", 0.9892, 0.4987, 0.9626], ["Al", 0.9619, 0.5245, 0.7721], ["O", 0.0545, 0.444, 0.7546], ["Al", 0.6473, 0.7722, 0.6798], ["O", 0.9346, 0.5943, 0.8639], ["Lu", 0.6075, 0.6603, 0.9011], ["O", 0.3782, 0.199, 0.8609], ["O", 0.2801, 0.481, 0.8278], ["Lu", 0.482, 0.4978, 0.7209], ["Al", 0.7879, 0.4445, 0.8804], ["O", 0.7102, 0.9566, 0.695], ["O", 0.5042, 0.2207, 0.8014], ["O", 0.501, 0.0026, 0.7654], ["Al", 0.2298, 0.5278, 0.7429], ["O", 0.8485, 0.349, 0.9064], ["O", 0.2888, 0.6292, 0.9635], ["Al", 0.9144, 0.2359, 0.887], ["O", 0.7815, 0.9024, 0.8267], ["O", 0.3792, 0.5181, 0.9116], ["Al", 0.0901, 0.1541, 0.9369], ["O", 0.519, 0.2767, 0.7446], ["Lu", 0.6137, 0.9119, 0.8519], ["Al", 0.2052, 0.483, 0.6713], ["O", 0.8084, 0.4745, 0.6915], ["O", 0.4927, 0.6946, 0.7018], ["O", 0.1879, 0.6381, 0.9085], ["O", 0.6546, 0.8233, 0.6438], ["O", 0.3413, 0.1662, 0.6442], ["O", 0.8634, 0.5781, 0.8], ["O", 0.0614, 0.3645, 0.8654], ["Al", 0.2659, 0.8694, 0.8413], ["O", 0.1616, 0.816, 0.9654], ["O", 0.6864, 0.5939, 0.7492], ["O", 0.6856, 0.8669, 0.9613]]}, "definitions": "The barrier for holes is the channel's valence edge less the insulator's, and that for electrons is the insulator's conduction edge less the channel's. By our own rule, the glass's valence edge passes over one filled level for every 20 anions, which in oxides usually puts it 0.2 to 0.7 eV under the highest, and with nitrogen can put it further. Its conduction edge passes over up to as many empty levels that are spread over fewer than ten atoms.", "run_times": ["r²SCAN and HSE06 on the channel's crystal (8 atoms): 8 s on 16 vCPUs (Intel Xeon).", "melt, quench and vibrations of the glass with PET-MAD, 6 runs (115 atoms): 2,633 to 2,758 s each on 4 vCPUs (AMD EPYC).", "r²SCAN relaxation of the glass in the DFT code, 6 runs (115 atoms): 88 to 269 s each on 16 vCPUs (AMD EPYC).", "levels of the glass in the DFT code, once with HSE06 and twice with dielectric-dependent PBE0, 6 runs (115 atoms): 212 to 676 s each on 16 vCPUs (AMD EPYC, Intel Xeon).", "melt and quench of the insulator on the channel with PET-MAD, 10 runs (290 atoms): 1,516 to 2,910 s each on 16 vCPUs (AMD EPYC).", "r²SCAN relaxation of the stack in the DFT code, 10 runs (386 atoms): 184 to 541 s each on 16 vCPUs (Intel Xeon)."]}